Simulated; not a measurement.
{"formula": "In2S3", "space_group": "R-3c", "property": "point defect", "of": {"defect": "N on S's site"}, "method": {"name": "HSE06 supercell at one k-point, with the atoms held where r²SCAN left them after a search in PBEsol, and corrected for its size", "program": "VASP 6.6.1, with our DFT code for the band gap and the permittivities, and pydefect 0.10.1 for the correction", "known_error": "Only two deep acceptors' levels were checked, which were 0.06 and 0.13 eV deeper than measured."}, "notes": ["Charges from +3 to −1 were calculated, in a supercell of 50 atoms whose images lie 9.6 Å apart. There, at one mean-value k-point, away from Γ, VASP relaxed 16 defect structures with PBEsol, and then, with r²SCAN, the best at each charge that the defect held. A relaxation stops, often at its first step in the second functional, once it is predicted to gain under 4 meV more in the first or 8 meV in the second, and that gain is counted. One that runs out of steps may have up to 50 meV left. The size correction (after Kumagai and Oba) uses a static permittivity of 17 to 22 by axis.", "The remaining notes are on the crystal's structure and ground state.", "The measured crystal that matches it was made under high pressure, and may be only metastable at normal pressure.", "A real form can lie above another if it is made at high pressure or temperature. DFT can also misrank two forms, as r²SCAN puts rutile above anatase, and hcp Co above bcc."], "caution": "Some of these results are doubtful; see the notes after them.", "values": {"host_band_gap_eV": 1.39, "stable_charges": null, "transition_levels": [{"charges": "+3/+2", "above_valence_band_eV": 0.94, "below_conduction_band_eV": 0.46}, {"charges": "+2/-1", "above_valence_band_eV": null, "below_conduction_band_eV": null}]}, "structure": {"cell": {"a": 6.6, "c": 17.729}, "sites": [["In", "12c", 0, 0, 0.1456], ["S", "18e", 0.2996, 0, 0.25]], "relaxed_in": "r²SCAN", "starting_structure": "a measured one from the Crystallography Open Database"}, "ground_state": {"method": "r²SCAN", "program": "our DFT code", "energy_above_hull_meV_per_atom": 21, "magnetic_order": "none"}, "notes_on_the_results": {"notes": ["VASP then ran HSE06 on five of the defect's structures and on the perfect cell, with the atoms held. Those are the states that were stable in r²SCAN or might become so, and the hybrid hasn't tested any other charge. The valence-band top is the perfect cell's highest level, moved by r²SCAN's step from its k-point to the true top, and the gap of 1.4 eV is HSE06's by our DFT code.", "The study in r²SCAN has these doubts. The closed shell at a charge of +1 came out unstable beside a stable open one, from whose structure it wasn't started. So a lower form or spin of it may have been missed, and its energy and levels aren't settled. That charge may be the lowest in mid-gap, so the energy there isn't settled. The hybrid ran only on its structures, so a level beside a charge of +1 isn't settled here either.", "As the Fermi level rises through the gap, the defect's charge seems to go from +3 to +2, then −1. (+3/+2) lies 0.94 eV above the valence-band top and 0.46 eV below the conduction-band bottom. (+2/−1) isn't settled, and came out 1.01 eV above the valence-band top and 0.38 eV below the conduction-band bottom. It takes more than one electron at once (negative U), and there the charge +1 lies 0.28 eV higher and 0 lies 0.66 eV higher by a hydrogen-like estimate.", "Counting from the valence-band top, the study from r²SCAN's energies, in the same gap, has (+3/+2) at 0.78 eV; (+2/−1) at 0.89 eV. Not all of that study's levels are settled.", "At a charge of −1, it has 4 In at 2.18 to 2.32 Å, where S had 4 In at 2.57 to 2.71 Å. At a charge of +2, with one unpaired electron and 82% of the atoms' spin on one N and one S, it has 1 S at 1.64 Å and 2 In at 2.19 to 2.23 Å, where S had 4 In at 2.57 to 2.71 Å (of which 2 In are now 3.76 to 4.85 Å away), and lies 2.1 Å off the site. At a charge of +3, it has 1 S at 1.60 Å and 2 In at 2.21 Å, where S had 4 In at 2.57 to 2.71 Å (of which 2 In are now 3.63 to 4.75 Å away), and lies 2.0 Å off the site, and one S atom has moved 1.6 Å off its site.", "At a charge of +2, HSE06 leaves a force of 0.9 eV/Å, net of any in the perfect cell, on an atom, so that state might gain up to some tenths of an eV by relaxing.", "Not every starting structure settled in the search for a distortion that traps an electron at a charge of +3, so a lower state at a charge of +2 may have been missed.", "At a charge of +2 and +3 it has moved so far that it is really an interstitial beside a vacancy. Only the nearest neighbours are listed, so longer bonds may be left out.", "The remaining notes are on the crystal's structure and ground state.", "The crystal lies 21 meV per atom above another structure of this formula, a measured one (COD 4000813) in space group I4_1/amd.", "At its size, the gap in r²SCAN is typically 20 to 40% too narrow, by our tests, and can be under half the real one."]}, "run_times": {"this_property": ["Our DFT code, r²SCAN single point (10 atoms, 50 k-points): 3 s on 4 vCPUs (AMD EPYC 9R45).", "Our DFT code, HSE06 single point with band energies (10 atoms, 4×4×4 k-mesh, bands at 2 k-points): 26 s on 16 vCPUs (AMD EPYC).", "Our DFT code, r²SCAN single point with band energies (10 atoms, 108 k-points, bands at 4 k-points): 4 s on 4 vCPUs (AMD EPYC 9R45).", "Our DFT code, r²SCAN DFPT Γ-point phonons, permittivity and Born charges with their ground state (10 atoms, 100 k-points, 8×8×8 k-mesh for the density and further k-points of its own for the field's response): 2.5 min on 4 vCPUs (Intel Xeon 6975P-C).", "pydefect, finite-size charge corrections, 25 runs: 2 to 3 s each on 4 vCPUs, summing to 58 s.", "Its runs, timed or not, include those on the perfect crystal, and the semilocal search for the defect's structures."]}}